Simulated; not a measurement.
{"formula": "ZnS", "space_group": "P6_3mc", "property": "point defect", "of": {"defect": "interstitial Zn"}, "method": {"name": "r²SCAN supercell at one k-point, searched from several starting structures in PBEsol, corrected for its size, and set against HSE06's band edges, with the energies of the states that are stable or nearly so from a larger supercell of 192 atoms", "program": "VASP 6.6.1, with our DFT code for the band edges and the permittivity, and pydefect 0.10.1 for the correction", "known_error": "This sort of defect wasn't checked systematically, but donors' levels deeper than 0.1 eV were 0.4 eV from measured ones on average, and anion vacancies' 0.6 eV; formation energies were 0.5 eV off for Schottky and Frenkel pairs, nearly all in halides, and a like calculation of neutral oxygen vacancies was 0.8 eV off; those tests had no larger supercell."}, "notes": ["Charges from +2 to 0 were calculated, in a supercell of 84 atoms whose images lie 10.1 Å apart. There, at one mean-value k-point, away from Γ, VASP relaxed 26 defect structures with PBEsol, and then, with r²SCAN, the best at each charge that the defect held. A relaxation stops, often at its first step in the second functional, once it is predicted to gain under 4 meV more in the first or 8 meV in the second, and that gain is counted. One that runs out of steps may have up to 50 meV left. The size correction (after Kumagai and Oba) uses a static permittivity of 8.4 to 8.6 by axis.", "The remaining notes are on the crystal's structure and ground state.", "The gap in r²SCAN is typically 20 to 30% too narrow, by our tests."], "caution": "Some of these results are doubtful; see the notes after them.", "values": {"host_band_gap_eV": 3.39, "stable_charges": [2, 1, 0], "further_charges_may_be_stable": true, "transition_levels": [{"charges": "+2/+1", "above_valence_band_eV": 2.27, "below_conduction_band_eV": 1.12}, {"charges": "+1/0", "above_valence_band_eV": 2.39, "below_conduction_band_eV": 1.0}], "formation_energy_with_fermi_level_at_valence_band_top_eV": {"+2": -1.29, "+1": 0.97, "0": 3.36}, "formation_energy_with_fermi_level_in_mid_gap_eV": 2.1, "growth_for_these_energies": {"favours_the_defect": "most", "chemical_potentials_from_elements_at_0_K_eV": {"Zn": 0.0}, "in_equilibrium_with": ["elemental Zn"]}, "opposite_growth": {"chemical_potentials_from_elements_at_0_K_eV": {"Zn": -1.96}, "in_equilibrium_with": ["elemental S"], "adds_to_formation_energy_eV": 1.96}, "unpaired_electrons": {"+2": 0, "+1": 1, "0": 0}, "capture_of_a_carrier": {"charge_before": 1, "captures": "hole", "zero_phonon_line_eV": 2.27, "relaxation_energy_eV": 0.86, "mean_phonon_energy_meV": null, "huang_rhys_factor": null, "classical_barrier_to_nonradiative_capture_eV": null, "emission_peak_if_radiative_eV": 1.41, "emission_width_at_300_K_eV": 0.51}}, "structure": {"cell": {"a": 3.81, "c": 18.689}, "sites": [["Zn", "2a", 0, 0, 0], ["Zn", "2b", "1/3", "2/3", 0.1668], ["Zn", "2b", "1/3", "2/3", 0.8332], ["S", "2a", 0, 0, 0.1251], ["S", "2b", "1/3", "2/3", 0.2916], ["S", "2b", "1/3", "2/3", 0.9581]], "relaxed_in": "r²SCAN", "starting_structure": "a calculated one from the Materials Project"}, "ground_state": {"method": "r²SCAN", "program": "our DFT code", "energy_above_hull_meV_per_atom": 0, "magnetic_order": "none"}, "notes_on_the_results": {"notes": ["Aligned by the mean electrostatic potential, HSE06's valence-band top lies 0.46 eV below r²SCAN's, and its conduction-band bottom 0.20 eV above r²SCAN's, whose gap is 2.73 eV with the supercell's settings. Unless it is said below, a deep level stays put while those edges move, so its depth changes by that edge's shift.", "With r²SCAN, VASP also relaxed the states that are stable or nearly so in a larger supercell, of 192 atoms whose images lie 15.2 Å apart, and corrected them likewise. That changed their energies by −0.03 eV at +2, −0.04 eV at +1 and −0.02 eV at 0. The results include those changes, while the structures, the relaxation that follows a capture and any other state's energy are the first cell's. Counting from the valence-band top, the first cell alone gave (+2/+1) at 2.28 eV; (+1/0) at 2.37 eV.", "At a charge of +2, it has 4 S at 2.31 to 2.33 Å. At a charge of +1, with one unpaired electron and 45% of the atoms' spin on one Zn, it has 4 S at 2.49 to 3.04 Å and 6 Zn at 2.63 to 2.98 Å. At a charge of 0, it has 6 Zn at 2.54 to 2.93 Å and 3 S at 2.60 Å.", "At a charge of +1 the defect can capture a hole from the valence-band top, which frees 2.27 eV. The atoms then rearrange, by 32.9 amu^½ Å in mass-weighted distance, and give 0.86 eV to phonons, so the emission peaks at 1.41 eV. Of that relaxation, 0.13 eV is the correction for the cell's size, mostly for the ions' polarisation beyond it. The motion and its forces are only those within the cell. An atom moves by 1.5 Å or more, so that distance is too long if a like site lies nearer. By the forces that set off that motion, the phonons' mean energy is 24 meV, and so the Huang–Rhys factor is 36. That makes the band 0.34 eV wide at half its height in the cold, and 0.51 eV at 300 K. The two states' parabolas cross 0.57 eV up, which is the classical barrier to capture without light. Any error in HSE06's gap passes into these energies. One pair of parabolas doesn't describe so long a move, so the phonons' energy, the Huang–Rhys factor and the barrier can't be trusted. In our tests in GaN, this method's emission peaks were 0.15 to 0.9 eV too low.", "No run was made at a negative charge, since the search stops where PBEsol shows no level of the defect's own for more electrons, so such a state isn't ruled out.", "With the Fermi level less than 0.65 eV above the valence-band top its energy is below zero, so it would form until it had pushed the Fermi level back.", "The charge +1 is stable by only 0.06 eV, which is within this method's error, so it may not be stable at all. Each charge's spin was chosen at a k-point that splits degenerate levels, and in PBEsol unless another came close there, so a higher one may be the true one. Only its likeliest places were calculated, so a lower one may have been missed. Only the nearest neighbours are listed, so longer bonds may be left out. HSE06 often makes so wide a gap too narrow, by a few tenths of an eV or, in the widest, by over 2 eV, so levels may lie further from one edge or both than is given, and one just inside the true gap may be missed. The edges' error also passes into the formation energies of charged states, and of those with a shallow or localised carrier.", "Another form of this crystal is 1 meV per atom lower, so this one may be unstable to a distortion that this supercell can't hold."]}, "run_times": {"this_property": ["Our DFT code, r²SCAN single point (12 atoms, 72 k-points): 22 s on 4 vCPUs (Intel Xeon).", "Our DFT code, HSE06 single point (12 atoms, 72 k-points): 31 s on 16 vCPUs (AMD EPYC).", "Our DFT code, r²SCAN single point with band energies (12 atoms, 128 k-points, bands at 4 k-points): 31 s on 4 vCPUs (Intel Xeon).", "Our DFT code, r²SCAN DFPT Γ-point phonons, permittivity and Born charges with their ground state (12 atoms, 98 k-points, further k-points of its own for the field's response): 44 s on 16 vCPUs (AMD EPYC).", "pydefect, finite-size charge corrections, 21 runs: 2 to 4 s each on 4 vCPUs, summing to 55 s.", "Its runs, timed or not, include those on the perfect crystal, and any on an element, but not those behind its hull of competing phases."]}}